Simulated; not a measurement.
{"formula": "SrLa3Ni2O8", "space_group": "Amm2", "property": "piezoelectric response", "method": {"name": "r²SCAN+U (U = 2.4 eV on Ni), from the Berry phases and stresses of strained cells, the Born charges and the vibrations at Γ, at 0 K", "program": "dft", "known_error": "In our tests of r²SCAN on three crystals like wurtzite, d₃₃ was 2 to 20% from the measured one, and a soft crystal's coefficients, or those whose electrons' and atoms' parts largely cancel, can be much further off; none of those tests was on a magnet."}, "notes": ["The remaining notes are on the crystal's structure and ground state.", "In our tests on oxides of divalent Mn or Ni, the gap in r²SCAN with a U was mostly too narrow, by up to 1.8 eV.", "r²SCAN+U can choose the wrong magnetic order, or give one to a crystal that really has none."], "caution": "Some of these results are doubtful; see the notes after them.", "values": {"largest_longitudinal_e_C_per_m2": null, "largest_longitudinal_d_pC_per_N": null, "largest_shear_d_pC_per_N": null, "size_of_hydrostatic_d_pC_per_N": null, "largest_longitudinal_g_mV_m_per_N": null, "largest_thickness_coupling_k2_percent": null, "largest_shear_thickness_coupling_k2_percent": null, "largest_clamped_film_e31f_C_per_m2": null, "largest_harvesting_figure_GPa": null, "e_C_per_m2": null, "d_pC_per_N": null}, "structure": {"cell": {"a": 5.407, "b": 5.395, "c": 12.693}, "sites": [["Sr", "2a", 0, 0, 0], ["La", "2a", 0, 0, 0.2788], ["La", "2b", 0.5, 0, 0.5038], ["La", "2b", 0.5, 0, 0.7817], ["Ni", "2a", 0, 0, 0.6381], ["Ni", "2b", 0.5, 0, 0.1363], ["O", "2a", 0, 0, 0.4677], ["O", "2a", 0, 0, 0.8055], ["O", "2b", 0.5, 0, 0.3199], ["O", "2b", 0.5, 0, 0.9667], ["O", "8f", 0.2581, 0.2473, 0.1441]], "relaxed_in": "r²SCAN+U (U = 2.4 eV on Ni)", "starting_structure": "a calculated one from the Alexandria database"}, "ground_state": {"method": "r²SCAN+U", "program": "dft", "energy_above_hull_meV_per_atom": 0, "magnetic_order": "ferromagnetic", "kind_of_order_is_decided_in_this_method": false}, "notes_on_the_results": {"notes": ["No reliable coefficients were found. The lowest vibration at Γ has a frequency of 24i cm⁻¹, which is within its error of zero, so the calculation can't tell whether the crystal would distort. That vibration's kinetic energy is 66% O and 33% La.", "The remaining notes are on the crystal's structure and ground state.", "The magnetic order is undecided, since the lowest states are too close to rank with confidence."]}, "run_times": {"this_property": ["r²SCAN+U finite-difference Γ-point phonons with their ground state, 2 runs (14 atoms, spin-polarised): 14 min (200 k-points) and 64 min (864 k-points) on 16 vCPUs (Intel Xeon).", "r²SCAN+U single point with Berry-phase polarisation, 37 runs (14 atoms, 7×7×7 k-mesh, spin-polarised): 13 s to 1.9 min each on 16 vCPUs, summing to 22 min.", "HSE06 single point (14 atoms, 48 k-points, spin-polarised): 5.9 min on 16 vCPUs (Intel Xeon).", "HSE06 DFPT permittivity and Born charges with their ground state (14 atoms, 48 k-points, spin-polarised): 58 min on 32 vCPUs (Intel Xeon).", "PBEsol+U single point, 5 runs (14 atoms, spin-polarised): from 13 s (75 k-points) to 58 s (200 k-points) on 4 vCPUs, summing to 1.9 min.", "PBEsol+U search for the lowest filling of the orbitals, 2 runs (14 atoms, 3×3×3 k-mesh, spin-polarised, light settings): 16 to 42 s each on 4 vCPUs.", "PBEsol+U single point with band energies, 2 runs (14 atoms, 200 k-points, spin-polarised): 14 s (bands at 49 k-points) and 20 s (bands at 134 k-points) on 16 vCPUs (AMD EPYC).", "PBEsol+U single point with band energies (14 atoms, 200 k-points, bands at 15 k-points, spin-polarised): 57 s on 4 vCPUs (Intel Xeon).", "PBEsol+U DFPT permittivity and Born charges with their ground state (14 atoms, 200 k-points, 720-point k-mesh for the density and further k-points of its own for the field's response, spin-polarised): 5.1 min on 32 vCPUs (Intel Xeon).", "Together these used 62 vCPU-hours."]}}